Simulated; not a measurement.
{"formula": "MgHgSn2As4", "space_group": "I-4", "property": "point defect", "of": {"defect": "Mg on Hg's site"}, "method": {"name": "HSE06 supercell at one k-point, with the atoms held where r²SCAN+rVV10 left them after a search in PBEsol, and corrected for its size", "program": "VASP 6.6.1, with our DFT code for the band gap and the permittivities, and pydefect 0.10.1 for the correction"}, "notes": ["An electron that might trap itself beside it wasn't sought. Only the nearest neighbours are listed, so longer bonds may be left out.", "The remaining notes are on the crystal's structure and ground state.", "The ground state's two gaps alone don't show whether spin–orbit coupling has inverted the bands."], "caution": "Some of these results are doubtful; see the notes after them.", "structure": {"cell": {"a": 6.095, "c": 11.921}, "sites": [["Mg", "2a", 0, 0, 0], ["Hg", "2c", 0, 0.5, 0.25], ["Sn", "2b", 0, 0, 0.5], ["Sn", "2d", 0, 0.5, 0.75], ["As", "8g", 0.2467, 0.2518, 0.8766]], "relaxed_in": "r²SCAN+rVV10", "starting_structure": "a calculated one from the Open Quantum Materials Database"}, "values": {"host_band_gap_eV": 0.46, "stable_charges": [0], "transition_levels": []}, "ground_state": {"method": "r²SCAN+rVV10", "program": "our DFT code", "energy_above_hull_meV_per_atom": 13, "magnetic_order": "none"}, "notes_on_the_results": {"notes": ["Charges from +2 to −2 were calculated, in a supercell of 48 atoms whose images lie 11.3 Å apart. There, at one mean-value k-point, away from Γ, VASP relaxed 15 defect structures with PBEsol, and then, with r²SCAN+rVV10, the best at each charge that the defect held. A relaxation stops, often at its first step in the second functional, once it is predicted to gain under 4 meV more in the first or 8 meV in the second, and that gain is counted. One that runs out of steps may have up to 50 meV left. The size correction (after Kumagai and Oba) uses a static permittivity of 15.8 to 17.1 by axis, from our DFT code's perturbation theory with r²SCAN. That functional gives this crystal a direct gap of only 0.19 eV, so the permittivity is a rough one, from a coarse k-mesh that avoids the points of high symmetry.", "VASP then ran HSE06 on one of the defect's structures and on the perfect cell, with the atoms held. Those are the states that were stable in r²SCAN or might become so, and the hybrid hasn't tested any other charge. The valence-band top is the perfect cell's highest level, moved by r²SCAN's step from its k-point to the true top, and the gap of 0.5 eV is HSE06's by our DFT code. These values leave out spin–orbit coupling, which narrows the ground state's gap by 0.09 eV.", "The defect is neutral at every Fermi level, with no level found in the gap. No positive state was found to be stable in the gap. No negative state was found to be stable in the gap.", "Counting from the valence-band top, the study from r²SCAN+rVV10's energies, in the same gap, has no level in the gap.", "At a charge of 0, it has 4 As at 2.63 Å, where Hg had 4 As at 2.65 Å.", "The remaining notes are on the crystal's structure and ground state.", "In r²SCAN+rVV10, a gap as narrow as this crystal's is often half the real one, or less."], "on_the_method": {"known_error": "This sort of defect wasn't checked systematically, but donors' levels deeper than 0.1 eV were 0.3 eV from measured ones on average, and anion vacancies' 0.5 eV."}}, "run_times": {"this_property": ["Our DFT code, r²SCAN single point, 2 runs (8 atoms): 10 s (4×4×4 k-mesh) and 21 s (200 k-points) on 4 vCPUs (Intel Xeon Platinum 8259CL).", "Our DFT code, r²SCAN single point with band energies, 3 runs (8 atoms, 5×5×5 k-mesh): from 15 s (bands at 3 k-points) to 30 s (bands at 97 k-points) on 4 vCPUs (Intel Xeon), summing to 62 s.", "Our DFT code, HSE06 single point (8 atoms, 75 k-points): 71 s on 16 vCPUs (AMD EPYC).", "Our DFT code, HSE06 single point with band energies (8 atoms, 75 k-points, bands at 3 k-points): 2.0 min on 16 vCPUs (AMD EPYC).", "Our DFT code, r²SCAN single point with band energies (8 atoms, 75 k-points, bands at 4 k-points): 12 s on 4 vCPUs (AMD EPYC).", "Our DFT code, r²SCAN DFPT permittivity and Born charges with their ground state (8 atoms, 4×4×4 k-mesh): 3.4 min on 16 vCPUs (AMD EPYC).", "Our DFT code, r²SCAN DFPT Γ-point phonons with their ground state (8 atoms, 4×4×4 k-mesh): 11 min on 16 vCPUs (AMD EPYC).", "pydefect, finite-size charge corrections, 12 runs: 2 to 4 s each on 4 vCPUs (AMD EPYC), summing to 35 s.", "Its runs, timed or not, include those on the perfect crystal, and the semilocal search for the defect's structures."]}}